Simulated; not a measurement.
{"formula": "RhPd4Pt15", "space_group": "P4/mmm", "property": "magnetic ground state among collinear orders", "method": {"name": "r²SCAN", "program": "dft", "known_error": "On metals with no moment on V to Ni or in an f shell in our tests, it told rightly whether a magnet has a net moment or is an antiferromagnet in 4 of 7, gave moments to 7 of 18 that have no magnetic order, and made weak magnets' moments several times too large. Its competing phases and elements may have used any of our builds. Put on one zero, their energies agreed within 0.13 meV per atom in nine of ten, but about one magnetic run in fifty ended in another state."}, "notes": ["The moments are spins alone, and a site's is that within a sphere whose radius is about 0.4 of its atom's shortest bond.", "A label such as Pd1 counts that element's sites, in the structure's order.", "The values with spin–orbit coupling rest on a further run, with no atom moved and the spins started along c. All the others leave it out.", "The magnetic orders were compared without spin–orbit coupling, which is strong on Rh, and can change which is lowest.", "r²SCAN can give a metal moments that are too large, or that the real one lacks, and can choose the wrong order."], "caution": "Some of these results are doubtful; see the notes after them.", "structure": {"cell": {"a": 3.924, "c": 19.674}, "sites": [["Rh", "1a", 0, 0, 0], ["Pd", "2g", 0, 0, 0.1992], ["Pd", "2g", 0, 0, 0.4], ["Pt", "1c", 0.5, 0.5, 0], ["Pt", "2e", 0, 0.5, 0.5], ["Pt", "2h", 0.5, 0.5, 0.1995], ["Pt", "2h", 0.5, 0.5, 0.3999], ["Pt", "4i", 0, 0.5, 0.0986], ["Pt", "4i", 0, 0.5, 0.2999]], "relaxed_in": "r²SCAN", "starting_structure": "a calculated one from the Alexandria database"}, "values": {"magnetic_order": "ferromagnetic", "kind_of_order_is_decided_in_this_method": true, "net_moment_μB_per_formula_unit": 6.19, "magnetisation_T": 0.24, "site_moments_μB": {"Rh": 1.14, "Pd1": 0.29, "Pd2": 0.27, "Pt1": 0.43, "Pt2": 0.18, "Pt3": 0.32, "Pt4": 0.18, "Pt5": 0.39, "Pt6": 0.2}, "spin_polarisation_at_fermi_level_percent": -13, "with_spin_orbit": {"sizes_of_spin_moments_μB": {"Rh": 0.75, "Pd": 0.1, "Pt": {"from": 0.06, "to": 0.25}}, "net_spin_moment_μB_per_formula_unit": 3.09}, "without_it_on_the_same_k_points": {"sizes_of_spin_moments_μB": {"Rh": 1.19, "Pd": 0.31, "Pt": {"from": 0.21, "to": 0.46}}, "net_spin_moment_μB_per_formula_unit": 6.8}, "list_of_orders": [{"order": "parallel spins", "energy_meV_per_magnetic_atom": 0}, {"order": "parallel spins with another filling of the orbitals", "energy_meV_per_magnetic_atom": 14.8}, {"order": "spins opposed in half of the Rh–Rh pairs at 3.93 Å and all at 19.62 Å (0.4 μB on Rh and no moment on Pt)", "energy_meV_per_magnetic_atom": 45}, {"order": "no moments", "energy_meV_per_magnetic_atom": 48}]}, "ground_state": {"method": "r²SCAN", "program": "dft", "energy_above_hull_meV_per_atom": 3}, "notes_on_the_results": {"notes": ["By their coarse meshes of k-points, the list's energies can be several meV off.", "The polarisation is averaged over about 0.1 eV, and is negative since it favours the minority spin.", "This is the lowest state found from 13 collinear starts. The list's distances and energies, per Rh, are from rougher runs with fewer k-points, on the structure relaxed from parallel spins. With the two compared states relaxed and with the full k-points, the best other state lies 30 meV per Rh higher. Most of the moment lies outside the spheres of the atoms that count as magnetic, so these energies aren't couplings between those atoms' spins. The list leaves out further states, from +24 up."]}}